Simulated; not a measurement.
{"formula": "Zr6Rh5Zn", "space_group": "Immm", "property": "orbital make-up of the electronic states", "method": {"name": "r²SCAN, with Löwdin's projections of the states", "program": "our DFT code", "known_error": "In our tests on 61 crystals, our DFT code and VASP agreed within 0.05 eV on a centre and 1 point on a share nine times in ten, but another choice of orbitals often changes a share by 10 to 60% of itself, and typically moves a centre by 0.1 eV, or by 0.3 for an early metal's d and 0.7 for a metal's p."}, "notes": ["Our DFT code projects the states on free atoms' orbitals, made orthogonal by Löwdin's method, and our own script averages over energy, so counts and shares are approximate.", "A shell's centre is the mean energy of the middle 80% of its filled states, over all its element's atoms, and its marks are the means around their 10% and 90% points. Its count includes its share of the bonds, so a formally empty shell has one too.", "In our tests against measurement (in arXiv:1505.05245 and arXiv:2007.11150), r²SCAN put the d states of Zn and Cd 1.6 to 3.2 eV too high.", "Energies are from the Fermi level, and states are counted down to −12 eV, or −17 for Zr 4d and Zn 3d. A shell may have gaps between its marks, so its centre is a mean and needn't be a level. Weight in a distant band can pull a mark far out, and the centre too.", "Densities of states are of both spins, and are converged to about 5%, except beside narrow peaks and in dips. Those at the Fermi level are averaged over about 0.1 eV, so beside a steep edge they take in its tail.", "The rest of the states lies in shells that aren't named, such as most elements' outer s, or in no orbital, as between the atoms. Most metals' empty p shells aren't projected on, so their neighbours' counts and shares take in part of that weight."], "values": {"filled_shells": {"Zr 4d": {"electrons_per_atom": 3.0, "centre_eV": -2.64, "lower_mark_eV": -4.6, "upper_mark_eV": -0.4}, "Rh 4d": {"electrons_per_atom": 8.3, "centre_eV": -3.12, "lower_mark_eV": -4.3, "upper_mark_eV": -1.6}, "Zn 3d": {"electrons_per_atom": 9.9, "centre_eV": -7.46, "lower_mark_eV": -7.5, "upper_mark_eV": -7.4}}, "states_at_the_fermi_level_per_eV_per_atom": 0.66, "mean_states_per_eV_per_atom_in_ranges_from_the_fermi_level": {"−1.5 to 0 eV": 0.6, "−0.3 to 0 eV": 0.8, "0 to 0.3 eV": 0.74, "0 to 1.5 eV": 1.02}, "shares_at_the_fermi_level_percent": {"Zr 4d": 55, "Rh 4d": 28, "the rest": 16}, "states_at_the_fermi_level_per_eV_per_atom_of_its_element": {"Zr 4d": 0.73, "Rh 4d": 0.45, "Zn 3d": 0.014}}, "structure": {"cell": {"a": 4.585, "b": 6.532, "c": 14.364}, "sites": [["Zr", "4g", 0, 0.2436, 0], ["Zr", "8l", 0, 0.2482, 0.3302], ["Rh", "2b", 0, 0.5, 0.5], ["Rh", "4i", 0, 0, 0.1672], ["Rh", "4j", 0.5, 0, 0.3571], ["Zn", "2c", 0.5, 0.5, 0]], "relaxed_in": "r²SCAN", "starting_structure": "a calculated one from the Alexandria database"}, "ground_state": {"method": "r²SCAN", "program": "our DFT code", "energy_above_hull_meV_per_atom": 76, "magnetic_order": "none"}, "notes_on_the_results": {"notes": ["Within 1.5 eV of the Fermi level the density of states, per eV and atom and averaged over about 0.1 eV, is highest (1.33) at +1.10 eV. Within 1.5 eV of the Fermi level it is lowest (0.41) at −1.25 eV."]}, "run_times": {"this_property": ["Our DFT code, r²SCAN single point with density of states (12 atoms, 8×8×8 k-mesh, 15×15×15 k-mesh for the density of states): 2.1 min on 16 vCPUs (Intel Xeon)."]}}